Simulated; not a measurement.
{"formula": "Ca2CrNbO6", "space_group": "P2_1/c", "property": "electric field gradients and quadrupole couplings", "method": {"name": "r²SCAN+U (U = 1 eV on Cr)", "program": "dft", "known_error": "In our tests on 74 crystals, none a known magnet or with a U, 83 quadrupole couplings lay typically 10% from the measured ones, but small ones can be far off, and in four salts with nearly degenerate d orbitals Fe's Mössbauer splittings were mostly 1.6 to 3 times too large."}, "notes": ["The gradients are for atoms at rest. Vzz is the tensor's principal value of largest size. A coupling is the size of eQVzz/h, for the isotope's tabulated quadrupole moment Q (Stone, IAEA, INDC(NDS)-0833, 2021). A site's number counts its element's sites in the structure's order.", "The gradients are those of the magnetic state, whose order, uneven filling of the orbitals or slight distortion can give a site a gradient or an asymmetry that the structure's symmetry forbids. Where it makes a site's atoms differ, the largest is given. An NQR line leaves out the hyperfine field of that order, which would split it.", "The remaining notes are on the crystal's structure and ground state.", "In our tests on oxides, the gap in r²SCAN with a U missed measured ones by 0.5 eV on average, and was about as often too wide as too narrow.", "r²SCAN+U can choose the wrong magnetic order, or give one to a crystal that really has none."], "structure": {"cell": {"a": 5.403, "b": 5.518, "c": 9.389, "beta": 124.92}, "sites": [["Ca", "4e", 0.238, 0.0463, 0.7486], ["Cr", "2a", 0, 0, 0], ["Nb", "2d", 0.5, 0, 0.5], ["O", "4e", 0.1636, 0.2072, 0.4573], ["O", "4e", 0.249, 0.7086, 0.455], ["O", "4e", 0.3341, 0.0235, 0.25]], "relaxed_in": "r²SCAN+U (U = 1 eV on Cr)", "starting_structure": "a calculated one from the Open Quantum Materials Database"}, "values": {"sites": {"Ca": {"Vzz_1e21_V_per_m2": -2.09, "asymmetry": 0.28, "isotope": "43Ca", "quadrupole_coupling_size_MHz": 2.06, "highest_NQR_line_MHz": 0.437}, "Cr": {"Vzz_1e21_V_per_m2": -0.3, "asymmetry": 0.31, "isotope": "53Cr", "quadrupole_coupling_size_MHz": 1.08, "highest_NQR_line_MHz": 0.55}, "Nb": {"Vzz_1e21_V_per_m2": -1.37, "asymmetry": 0.44, "Vzz_axis": "at 34° to its shortest bond (to O)", "isotope": "93Nb", "quadrupole_coupling_size_MHz": 10.6, "highest_NQR_line_MHz": 1.74}, "O1": {"Vzz_1e21_V_per_m2": 3.04, "asymmetry": 0.65, "isotope": "17O", "quadrupole_coupling_size_MHz": 1.88, "highest_NQR_line_MHz": 0.527}, "O2": {"Vzz_1e21_V_per_m2": 3.07, "asymmetry": 0.62, "isotope": "17O", "quadrupole_coupling_size_MHz": 1.9, "highest_NQR_line_MHz": 0.535}, "O3": {"Vzz_1e21_V_per_m2": 3.2, "asymmetry": 0.27, "isotope": "17O", "quadrupole_coupling_size_MHz": 1.98, "highest_NQR_line_MHz": 0.585}}}, "ground_state": {"method": "r²SCAN+U", "program": "dft", "energy_above_hull_meV_per_atom": 0, "magnetic_order": "antiferromagnetic"}, "notes_on_the_results": {"notes": ["By Löwdin's projections, Nb's d orbitals hold 3.12 electrons, and dxy + dx²−y² − (dxz + dyz)/2 − dz² is −0.04, with z along the axis of Vzz. These counts move charge from anions to cations, so they compare only between sites with like neighbours, and to about 0.03 electron. A positive imbalance makes Vzz more positive, but uneven p orbitals, which aren't counted, often outweigh it."]}, "run_times": {"this_property": ["r²SCAN+U single point with electric field gradients (20 atoms, 200 k-points, spin-polarised): 32 s on 16 vCPUs (AMD EPYC).", "r²SCAN+U single point (20 atoms, 200 k-points, spin-polarised): 43 s on 16 vCPUs (AMD EPYC).", "Together these used 20 vCPU-minutes."]}}